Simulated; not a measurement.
{"property": "adsorption energy", "adsorbate": "N", "adsorbate_name": "nitrogen atom", "adsorbate_formula": "N", "surface": "bare Pt(111)", "series": ["Adsorption of single atoms on bare Pt(111), changing the element", "Adsorption of NHx on bare Pt(111), changing the number of H", "Adsorption of N on the close-packed faces of bare metals, changing the metal"], "definition": "The energy of the slab with one adsorbate, less those of the relaxed clean slab and the free adsorbate, so that a negative one means binding. It has no zero-point, thermal or spin–orbit term.", "method": "Plane-wave PAW DFT, with a dipole correction and Gaussian smearing of 0.2 eV, extrapolated to none. r²SCAN+rVV10 relaxed the slabs at a cutoff of 570 eV with a Γ-centred 3×3 mesh. rev-vdW-DF2, vdW-DF2 and RPBE each relaxed the lowest structure and its references again, with no search of its own (so a looser form may be lower in it) and with the slab scaled to its own lattice, at 510 eV (570 for vdW-DF2). The free adsorbate is in a box, at Γ with 0.01 eV of smearing. The DFT code's cutoffs are the middle of a smooth edge, and its single points have its search for lower electronic states. The slab's runs have no spin, and that with the adsorbate was tested for a magnetic state.", "slab": "The slab was cut from the bulk crystal, with 4 atomic layers. The lowest 2 are held at the bulk's places. Its cell has 64 Pt, and one adsorbate on one side, which is 0.94 per nm².", "search": "The learned potential PET-MAD with D3 and another learned potential proposed poses from 128 starts and 8 further moves. DFT took a few steps in 2 trials, and went on to relax 2. The search didn't look for reactions with the surface or for sites beneath it, which may lie lower. Starts were put in contact, so a barrier may lie between the gas and a structure here.", "known_errors": "Against 21 measured energies of atoms, CH₃, CO and NO on late transition metals, most at a higher coverage than ours, r²SCAN+rVV10 failed our check. It missed them by 0.55 eV on average (23% of their mean), always binding too strongly, and changes between like cases by 0.14 eV (38%). The other methods' errors in the energies were 20% in rev-vdW-DF2, 8% in vdW-DF2 and 8% in RPBE. For CO and NO alone r²SCAN+rVV10's error was 51%, and it put CO on another site on 4 of 5 metals where it is measured on top. Against the RPA on its own structures, on Cu, Ru, Mo and TiN, r²SCAN+rVV10 bound molecules more strongly by 0.42 eV on average (44%, in 38 cases), and atoms and radicals by 0.45 eV (12%, in 17). rev-vdW-DF2 did so by 21% and 13%. In 70 random cases, two searches that were at least as thorough as this one differed by over 0.05 eV in five (by up to 1.2 eV, or about 50%), and in a sixth only one of them found a minimum with the molecule whole. So a lower structure is missed in a few per cent or more. In 25 cases, 1.3 to 2 times the area moved the energy by 0.02 eV on average (1%), and 0.19 at most. On ten metallic faces two more held layers moved CO's and O's energies by 0.06 eV on average (2%), and by 0.13 at most.", "notes": ["The energies here count from the unsheared slab, with the crystal's own stacking."], "doubts": ["Some of these results are doubtful; see the notes after them."], "adsorption_energy_eV": {"r²SCAN+rVV10": -4.64, "rev-vdW-DF2": -4.93, "vdW-DF2": -4.57, "RPBE": -4.5}, "agreement": "The 4 functionals agree on the sign. They span 0.43 eV, or 9% of r²SCAN+rVV10's value.", "the_same_from_half_of_N2_eV": {"r²SCAN+rVV10": 0.16, "rev-vdW-DF2": 0.23, "vdW-DF2": 0.55, "RPBE": 0.57}, "in_r²SCAN+rVV10": {"geometry": {"about": "A bond here is a distance within 0.4 Å of the sum of two covalent radii, or 0.3 Å with H.", "binding": "It is bonded to 3 Pt of the surface, in a hollow with no atom of the next layer beneath it.", "bonds_to_the_surface": {"adsorbate N to surface Pt": {"ang": [1.93, 1.93, 1.93], "bond_index_ICOBI": [0.69, 0.69, 0.69]}}, "height_of_its_lowest_N_over_the_outermost_Pt_ang": 1.01, "largest_move_in_the_slab_but_for_H_ang": {"Pt": 0.15}, "shortest_distance_to_its_periodic_images_ang": 11.1}, "parts_of_the_energy_eV": {"straining_the_slab": 0.3, "joining_the_two_in_those_shapes": -4.94}, "rVV10's_term_within_the_whole_eV": -0.12, "bader_charges_e": {"net_on_the_adsorbate's_atoms": -0.65, "at_its_closest_bonds_before_and_after": {"surface Pt": [-0.05, 0.23]}}, "work_function_clean_and_covered_eV": [5.82, 5.83], "d_band_centre_of_the_clean_site_from_the_fermi_level_eV": {"Pt": -2.36}, "moments_muB": {"free_adsorbate": 3.0, "clean_slab": 0.0, "slab_with_the_adsorbate": 0.0, "of_which_on_the_adsorbate_by_hirshfeld": 0.0}, "vibrations": {"about": "Harmonic and unscaled. The slab is fixed. Modes against the surface are rough, and those under 100 cm⁻¹ aren't listed.", "adsorbed_per_cm": [516, 515, 462], "change_of_zero_point_energy_on_adsorption_eV": 0.09}, "other_relaxed_structures": [{"binding": "It is bonded to 3 Pt of the surface, in a hollow with an atom of the next layer beneath it.", "closest_bonds": ["adsorbate N to surface Pt, 1.93 Å", "adsorbate N to surface Pt, 1.94 Å"], "energy_from_the_same_zero_eV": -4.38}], "structure": {"about": "In Å, from the slab's nearest atom, with z along the outward normal.", "cell_ang": [[11.102, 0.0, 0.0], [-5.551, 9.615, 0.0], [0.0, 0.0, 24.0]], "adsorbate": ["N 0.00 1.70 0.92"], "nearest_atoms_of_the_slab": ["Pt 0.00 0.00 0.00", "Pt -1.47 2.54 0.00", "Pt 1.47 2.54 0.00", "Pt 2.83 0.06 -0.13", "Pt -2.83 0.06 -0.13", "Pt 0.00 4.96 -0.13", "Pt 1.38 0.90 -2.37", "Pt -1.38 0.90 -2.37", "Pt 0.00 3.29 -2.37", "Pt 1.39 -2.33 -0.11"]}}, "as_the_other_functionals_relaxed_it": {"rev-vdW-DF2": {"lattice_longer_by_percent": 0.7, "bond_from_its_N_to_Pt_ang": 1.94}, "vdW-DF2": {"lattice_longer_by_percent": 4.9, "bond_from_its_N_to_Pt_ang": 1.96}, "RPBE": {"lattice_longer_by_percent": 1.7, "bond_from_its_N_to_Pt_ang": 1.95}}, "orbital_levels_from_the_vacuum_eV": {"about": "An empty level within 1.2 eV of the vacuum is left out.", "r²SCAN+rVV10": {"free_adsorbate": {"highest_filled": -8.85, "lowest_empty": -3.11}}}, "notes_on_the_results": {"doubts": ["In r²SCAN+rVV10, the DFT code gave the warning unconfirmed_nonmagnetic_state for the slab with the adsorbate."]}, "runs_below": "They are those on the slab with its adsorbate, and any that ran out of memory. The references' had like inputs, and are left out with their warnings. The first steps were stopped after six on purpose, which the DFT code can call a failure.", "run_times": ["relaxations with a learned potential, and not DFT (65 atoms): 2 s on one shared H100.", "search for poses with the learned potential PET-MAD-S 1.6.0 and D3 (65 atoms): 409 s on 16 vCPUs (AMD EPYC).", "r²SCAN+rVV10 first steps from several poses in the DFT code (65 atoms): 594 s on 8 vCPUs (AMD EPYC).", "r²SCAN+rVV10 forces at displaced structures, for vibrations, in the DFT code (65 atoms): 890 s on 8 vCPUs (AMD EPYC).", "r²SCAN+rVV10 single point (65 atoms): 2,679 s on 16 vCPUs (AMD EPYC).", "r²SCAN+rVV10 single point (65 atoms): 431 s on 8 vCPUs (AMD EPYC).", "rev-vdW-DF2 relaxation (65 atoms): 287 s on 8 vCPUs (AMD EPYC).", "rev-vdW-DF2 single point (65 atoms): 108 s on 8 vCPUs (AMD EPYC).", "vdW-DF2 relaxation (65 atoms): 383 s on 8 vCPUs (AMD EPYC).", "vdW-DF2 single point (65 atoms): 96 s on 8 vCPUs (AMD EPYC).", "RPBE relaxation (65 atoms): 215 s on 8 vCPUs (Intel Xeon).", "RPBE single point (65 atoms): 124 s on 8 vCPUs (AMD EPYC)."]}